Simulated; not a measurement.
{"formula": "Na6SrBr8", "space_group": "Fm-3m", "property": "orbital make-up of the electronic states", "method": {"name": "r²SCAN+rVV10, with Löwdin's projections of the states", "program": "our DFT code", "known_error": "In our tests on 61 crystals, our DFT code and VASP agreed within 0.05 eV on a centre and 1 point on a share nine times in ten, but another choice of orbitals often changes a share by 10 to 60% of itself, and typically moves a centre by 0.1 eV, or by 0.3 for an early metal's d and 0.7 for a metal's p."}, "notes": ["Our DFT code projects the states on free atoms' orbitals, made orthogonal by Löwdin's method, and our own script averages over energy, so counts and shares are approximate.", "A shell's centre is the mean energy of the middle 80% of its filled states, over all its element's atoms, and its marks are the means around their 10% and 90% points. Its count includes its share of the bonds, so a formally empty shell has one too.", "Energies are from the valence-band top, and states are counted down to −17 eV. A shell may have gaps between its marks, so its centre is a mean and needn't be a level. Weight in a distant band can pull a mark far out, and the centre too.", "The shares of the highest filled and the lowest empty state are means over any states that are degenerate with them. Those within 0.3 eV can differ, since a flatter band nearby can outweigh that state.", "The empty d shell of Sr is projected on for the shares, and not for the counts.", "The d shell of Sr is wide enough to take in part of the neighbours' states, so its weight in the filled states can be too high.", "These states are calculated without spin–orbit coupling, which would split Br 4p.", "The remaining notes are on the crystal's structure and ground state.", "The gap of a halide in r²SCAN+rVV10 is typically 25 to 35% too narrow, by our tests."], "caution": "Some of these results are doubtful; see the notes after them.", "values": {"filled_shells": {"Br 4p": {"electrons_per_atom": 5.7, "centre_eV": -0.88, "lower_mark_eV": -1.7, "upper_mark_eV": -0.3}}, "shares_within_0.3_eV_of_the_valence_band_top_percent": {"Br 4p": 99, "the rest": 1}, "shares_within_0.3_eV_of_the_conduction_band_bottom_percent": {"Br 4p": 3, "the rest": 97}, "shares_of_the_highest_filled_state_percent": {"Br 4p": 99, "the rest": 1}, "shares_of_the_lowest_empty_state_percent": {"Br 4p": 1, "the rest": 99}}, "structure": {"cell": {"a": 11.888}, "sites": [["Na", "24d", 0, 0.25, 0.25], ["Sr", "4a", 0, 0, 0], ["Br", "8c", 0.25, 0.25, 0.25], ["Br", "24e", 0.2525, 0, 0]], "relaxed_in": "r²SCAN+rVV10", "starting_structure": "a calculated one from the Alexandria database"}, "ground_state": {"method": "r²SCAN+rVV10", "program": "our DFT code", "energy_above_hull_meV_per_atom": 24, "magnetic_order": "none"}, "notes_on_the_results": {"notes": ["The rest of the states lies in shells that aren't named, such as most elements' outer s, or in no orbital, as between the atoms. At the conduction-band bottom it is so large that the named shells are a poor description. Most metals' empty p shells aren't projected on, so their neighbours' counts and shares take in part of that weight."]}, "run_times": {"this_property": ["Our DFT code, r²SCAN+rVV10 single point with density of states, 2 runs (15 atoms, 4×4×4 k-mesh, 8×8×8 k-mesh for the density of states): 17 to 21 s each on 16 vCPUs (Intel Xeon).", "Of these, the runs added for the analysis of the shells (methods run: r²SCAN+rVV10) used 4.5 vCPU-minutes.", "Of these, the runs added for the analysis of the band edges (methods run: r²SCAN+rVV10) used 5.6 vCPU-minutes.", "A calculation may also rest on runs that weren't added for it."]}}